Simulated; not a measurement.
{"formula": "NaIn2MoF8", "space_group": "C2/m", "property": "band gap", "method": {"name": "HSE06, without phonons or spin–orbit coupling", "program": "dft", "known_error": "In our one test on a magnet of a 4d or 5d metal HSE06's gap was about 2 eV wider than the measured one, and in 44 magnetic insulators of 3d metals it missed by 0.7 eV on average."}, "notes": ["The least direct gap is taken within one spin.", "Excitations within a partly filled d shell can absorb light far below this gap.", "HSE06 with spin–orbit coupling isn't set up here for magnets.", "Spin–orbit coupling, which is left out, may change this gap.", "An atomic sphere holds only a third to three quarters of a 4d or 5d ion's spin.", "Coordinates of k are in the reciprocal axes of the conventional cell.", "The remaining notes are on the crystal's structure and ground state.", "The gap in r²SCAN+U may be too narrow, but a U on Mo or W can also open a gap in a crystal that is really a metal.", "r²SCAN+U can choose the wrong magnetic order, or give one to a crystal that really has none."], "caution": "The crystal's structure or ground state is in some doubt; see the notes after the results.", "structure": {"cell": {"a": 8.569, "b": 7.299, "c": 6.028, "beta": 92.34}, "sites": [["Na", "2a", 0, 0, 0], ["In", "4i", 0.4483, 0, 0.2787], ["Mo", "2c", 0, 0, 0.5], ["F", "4i", 0.1936, 0, 0.3106], ["F", "4i", 0.3592, 0, 0.9464], ["F", "8j", 0.0748, 0.1939, 0.7325]], "relaxed_in": "r²SCAN+U (U = 2.7 eV on Mo)", "starting_structure": "a calculated one from the Alexandria database"}, "values": {"band_gap_eV": 3.37, "gap_type": "indirect", "valence_top_at": "zone-boundary point k = (0, 0, 0.5)", "conduction_bottom_at": "zone-boundary point k = (0.5, 0.5, −0.5)", "least_direct_gap_eV": 3.41, "least_direct_gap_at": "zone-boundary point k = (0, 0, 0.5)", "band_gap_with_spin_orbit_eV": null, "sizes_of_the_largest_moments_within_atomic_spheres_μB": {"Mo": 1.73}}, "ground_state": {"method": "r²SCAN+U", "program": "dft", "energy_above_hull_meV_per_atom": 24, "band_gap_eV": 3.2, "magnetic_order": "ferromagnetic", "kind_of_order_is_decided_in_this_method": false}, "notes_on_the_results": {"notes": ["Both edges belong to the majority spin.", "The remaining notes are on the crystal's structure and ground state.", "The lowest calculated mixture of competing phases rests on the fitted energy of Mo, with which that metal's compounds are usually off by 0.1 eV for each of its atoms, and seldom by over 0.3. Alloys and other metal-rich compounds of Mo are left out in r²SCAN+U, and one of them might lower the mixture.", "The magnetic order is undecided, since the lowest states are too close to rank with confidence.", "The gap depends on the order: in r²SCAN+U and on the same k-points, another state, with opposed spins and no net moment, has a gap that is 0.05 eV wider."]}, "run_times": {"this_property": ["HSE06 single point with band energies (12 atoms, 30 k-points, bands at 4 k-points, spin-polarised): 13 s on 16 vCPUs (AMD EPYC).", "PBEsol+U single point (12 atoms, 18 k-points, spin-polarised): 11 s on 4 vCPUs (Intel Xeon).", "HSE06 single point (12 atoms, 30 k-points, spin-polarised): 17 s on 16 vCPUs (Intel Xeon).", "Together these used 8.7 vCPU-minutes."]}}